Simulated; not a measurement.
{"material": "CoAl(110) on V-ended V₂AlC(0001) (211 MAX structure)", "family": "metal films on conducting carbides and nitrides", "design": {"metal": "CoAl(110)", "substrate": "V2AlC(0001):V"}, "interface": "CoAl(110) on V-ended V₂AlC(0001) (211 MAX structure)", "metal_structure": "caesium chloride", "model": "A clean film on a clean face, at 0 K. It is strained to a common cell with at least six of its atoms to a layer, and never to a smaller one or a multiple of that, even where the two lattices match, so it usually meets the face at many different sites. The work of adhesion is the work to part them, or twice the metal's surface energy if that is less. The contact angle follows from it by the Young–Dupré equation.", "method": "r²SCAN+rVV10 with PAW at 450 eV, in the DFT code. The learned potential PET-MAD searched for the face's reconstruction and the film's placing, and DFT relaxed the lowest that it found, with the ceramic's lower half held and the film's outer layers rigid. There is no dipole correction. Each material's crystal and surface energy, and an insulator's band edges, were calculated once beforehand, and aren't among this design's timed runs.", "check_against_measurements": {"summary": "The work of adhesion was compared with published wetting, mostly read at second hand (Samsonov 1980, Xiao 1996, Nicholas 1998, Frage 2002, and others). Nearly all is of liquid drops, whose works were divided by 0.78, the median ratio of the liquids' measured tensions to the calculated surface energies. Only six pairs on these crystals were scored, too few for a verdict. Changes between Ag, Cu, Co and Ni on TiN were 0.89 J/m² off, against 1.68 for predicting none. The one change of substrate was 2.7 J/m² off, against a single doubtful angle for Co on ZrN, so the least change is supported only for a change of metal. On TiN and TiC, Ag, Cu, Co and Sn came out 0.5 to 1.2 J/m² too high. Pairs that reacted in the laboratory or were disputed were left out, though some are allowed here, such as Co on TiC. The angle was not scored, and the height is unchecked. Those six are all on the rock salt structure. Two that were found later, Cu on Mo₂C and Ag on Ti₂SnC, were missed by 0.1 and 0.2 J/m². The second was calculated to wet fully, so its value is just twice silver's surface energy. The other structures are unchecked, as are films of Sb, Bi and compounds.", "properties": {"work of adhesion": {"bar": "missed, with an error in a change of 1.30 J/m² where at most 0.45 was allowed, on 4 independent changes where 8 were needed", "least_change_taken_as_resolved": "1.5 J/m²"}}}, "known_limit": "The work to part is the strained film's, while the metal's surface energy is the unstrained one. The contact angle, the cap on the work of adhesion and any interface energy therefore mix the two, and may be biased where the strain changes the film's area by over 5%, as it does in this cell. The size of that bias wasn't calculated.", "warnings": ["This face's ending names its highest atoms, or an ionic crystal's highest cation, which needn't make up its whole outer plane.", "The film is perfectly ordered, and none of its elements is let gather at a face. Its contact angle is only formal."], "work_of_adhesion_J_per_m2": 4.89, "work_to_part_J_per_m2": 4.89, "work_to_part_before_sides_relax_J_per_m2": 5.27, "work_to_part_by_PET_MAD_J_per_m2": 4.59, "given_back_as_sides_relax_J_per_m2": {"film": 0.22, "ceramic": 0.16}, "contact_angle_degrees": 34, "metal_surface_energy_J_per_m2": 2.67, "ceramic_surface_energy_mean_of_both_faces_J_per_m2": 2.72, "first_layer_above_highest_ceramic_atom_angstrom": 2.12, "first_layer_to_nearest_ceramic_atom": {"Al–Al": {"least_angstrom": 6.69, "mean_angstrom": 6.73, "film_atoms": 6, "film_atoms_near_the_least": 6, "near_means_within_angstrom": 0.35}, "Al–V": {"least_angstrom": 2.5, "mean_angstrom": 2.56, "film_atoms": 6, "film_atoms_near_the_least": 6, "near_means_within_angstrom": 0.35}, "Al–C": {"least_angstrom": 3.38, "mean_angstrom": 3.52, "film_atoms": 6, "film_atoms_near_the_least": 6, "near_means_within_angstrom": 0.35}, "Co–Al": {"least_angstrom": 6.6, "mean_angstrom": 6.63, "film_atoms": 6, "film_atoms_near_the_least": 6, "near_means_within_angstrom": 0.35}, "Co–V": {"least_angstrom": 2.25, "mean_angstrom": 2.36, "film_atoms": 6, "film_atoms_near_the_least": 6, "near_means_within_angstrom": 0.35}, "Co–C": {"least_angstrom": 3.33, "mean_angstrom": 3.44, "film_atoms": 6, "film_atoms_near_the_least": 6, "near_means_within_angstrom": 0.35}}, "in_the_top_angstrom_of_a_cell_of_the_bare_face": "1 V", "area_angstrom2": 71.8, "film_principal_strains": [0.0432, 0.0221], "angle_as_laid_between_film_shortest_in_plane_bond_and_face_shortest_repeat_degrees": 19.1, "k_mesh": [5, 2, 1], "crystals": ["V₂AlC is indexed in P63/mmc, with a = 2.880 Å, c = 13.098 Å, as DFT relaxed it. It started from the Materials Project's entry mp-1025497, which PET-MAD relaxed first.", "CoAl is indexed in Pm-3m, with a = 2.818 Å, as DFT relaxed it. It started from the Materials Project's entry mp-284, which PET-MAD relaxed first."], "structure_relaxed_by_PET_MAD": {"cell_angstrom": [[-0.0, 4.988, 0.0], [-14.4, 0.0, 0.0], [0.0, 0.0, 30.165]], "elements": ["Al", "Al", "Al", "Al", "Al", "Al", "Al", "Al", "Al", "Al", "V", "V", "V", "V", "V", "V", "V", "V", "V", "V", "C", "C", "C", "C", "C", "C", "C", "C", "C", "C", "V", "V", "V", "V", "V", "V", "V", "V", "V", "V", "Al", "Al", "Al", "Al", "Al", "Al", "Al", "Al", "Al", "Al", "V", "V", "V", "V", "V", "V", "V", "V", "V", "V", "C", "C", "C", "C", "C", "C", "C", "C", "C", "C", "V", "V", "V", "V", "V", "V", "V", "V", "V", "V", "Al", "Al", "Al", "Al", "Al", "Al", "Co", "Co", "Co", "Co", "Co", "Co", "Al", "Al", "Al", "Al", "Al", "Al", "Co", "Co", "Co", "Co", "Co", "Co", "Al", "Al", "Al", "Al", "Al", "Al", "Co", "Co", "Co", "Co", "Co", "Co", "Al", "Al", "Al", "Al", "Al", "Al", "Co", "Co", "Co", "Co", "Co", "Co"], "positions_angstrom": [[-11.519, 1.662, 5.5], [-12.959, 4.156, 5.5], [-8.639, 1.662, 5.5], [-10.079, 4.156, 5.5], [-5.759, 1.662, 5.5], [-7.199, 4.156, 5.5], [-2.879, 1.662, 5.5], [-4.319, 4.156, 5.5], [-14.399, 1.662, 5.5], [-1.439, 4.156, 5.5], [-10.08, 0.832, 7.651], [-11.52, 3.326, 7.651], [-7.2, 0.832, 7.651], [-8.64, 3.326, 7.651], [-4.32, 0.832, 7.651], [-5.76, 3.326, 7.651], [-1.44, 0.832, 7.651], [-2.88, 3.326, 7.651], [-12.96, 0.832, 7.651], [-0.0, 3.326, 7.651], [-11.52, 4.988, 8.779], [-12.96, 2.494, 8.779], [-8.64, 4.988, 8.779], [-10.08, 2.494, 8.779], [-5.76, 4.988, 8.779], [-7.2, 2.494, 8.779], [-2.88, 4.988, 8.779], [-4.32, 2.494, 8.779], [-0.0, 4.988, 8.779], [-1.44, 2.494, 8.779], [-11.52, 1.663, 9.905], [-12.96, 4.157, 9.905], [-8.64, 1.663, 9.905], [-10.08, 4.157, 9.905], [-5.76, 1.663, 9.905], [-7.2, 4.157, 9.905], [-2.88, 1.663, 9.905], [-4.32, 4.157, 9.905], [0.0, 1.663, 9.905], [-1.44, 4.157, 9.905], [-10.076, 0.822, 12.085], [-11.512, 3.316, 12.074], [-7.205, 0.831, 12.079], [-8.638, 3.319, 12.082], [-4.325, 0.832, 12.073], [-5.764, 3.332, 12.08], [-1.446, 0.834, 12.065], [-2.892, 3.325, 12.068], [-12.953, 0.83, 12.066], [0.001, 3.327, 12.062], [-11.52, 1.649, 14.26], [-12.94, 4.151, 14.242], [-8.642, 1.65, 14.274], [-10.063, 4.126, 14.272], [-5.764, 1.669, 14.262], [-7.206, 4.169, 14.275], [-2.884, 1.664, 14.247], [-4.318, 4.172, 14.26], [0.014, 1.663, 14.228], [-1.464, 4.142, 14.222], [-11.531, 4.95, 15.366], [-12.98, 2.498, 15.378], [-8.644, 4.965, 15.428], [-10.075, 2.46, 15.424], [-5.771, 5.028, 15.401], [-7.175, 2.513, 15.381], [-2.882, 4.983, 15.394], [-4.316, 2.502, 15.361], [0.027, 4.998, 15.306], [-1.453, 2.474, 15.363], [-10.146, 0.758, 16.503], [-11.526, 3.251, 16.515], [-7.236, 0.881, 16.543], [-8.612, 3.279, 16.56], [-4.312, 0.879, 16.524], [-5.704, 3.383, 16.49], [-1.385, 0.769, 16.423], [-2.885, 3.31, 16.556], [-12.949, 0.844, 16.546], [-0.065, 3.39, 16.412], [-11.587, 4.62, 18.747], [-23.482, 6.285, 18.754], [-13.874, 2.792, 18.786], [-18.746, 4.436, 18.724], [-16.455, 6.285, 18.785], [-21.209, 2.801, 18.754], [-14.039, 5.307, 18.657], [-11.515, 7.052, 18.676], [-16.232, 3.792, 18.644], [-21.103, 5.259, 18.69], [-18.818, 6.981, 18.681], [-23.659, 3.812, 18.682], [-12.758, 6.191, 20.687], [-10.369, 2.888, 20.696], [-15.157, 4.54, 20.721], [-19.956, 6.174, 20.694], [-17.563, 2.882, 20.681], [-22.364, 4.531, 20.687], [-12.756, 3.708, 20.724], [-10.359, 5.389, 20.736], [-15.16, 7.032, 20.723], [-19.96, 3.679, 20.738], [-17.568, 5.363, 20.715], [-22.359, 7.028, 20.732], [-11.56, 4.534, 22.672], [-23.56, 6.197, 22.672], [-13.96, 2.871, 22.672], [-18.76, 4.534, 22.672], [-16.36, 6.197, 22.672], [-21.16, 2.871, 22.672], [-13.96, 5.365, 22.672], [-11.56, 7.028, 22.672], [-16.36, 3.702, 22.672], [-21.16, 5.365, 22.672], [-18.76, 7.028, 22.672], [-23.56, 3.702, 22.672], [-12.76, 6.197, 24.665], [-10.36, 2.871, 24.665], [-15.16, 4.534, 24.665], [-19.96, 6.197, 24.665], [-17.56, 2.871, 24.665], [-22.36, 4.534, 24.665], [-12.76, 3.702, 24.665], [-10.36, 5.365, 24.665], [-15.16, 7.028, 24.665], [-19.96, 3.702, 24.665], [-17.56, 5.365, 24.665], [-22.36, 7.028, 24.665]]}, "structure_relaxed_by_DFT": {"cell_angstrom": [[-0.0, 4.988, 0.0], [-14.4, 0.0, 0.0], [0.0, 0.0, 30.165]], "elements": ["Al", "Al", "Al", "Al", "Al", "Al", "Al", "Al", "Al", "Al", "V", "V", "V", "V", "V", "V", "V", "V", "V", "V", "C", "C", "C", "C", "C", "C", "C", "C", "C", "C", "V", "V", "V", "V", "V", "V", "V", "V", "V", "V", "Al", "Al", "Al", "Al", "Al", "Al", "Al", "Al", "Al", "Al", "V", "V", "V", "V", "V", "V", "V", "V", "V", "V", "C", "C", "C", "C", "C", "C", "C", "C", "C", "C", "V", "V", "V", "V", "V", "V", "V", "V", "V", "V", "Al", "Al", "Al", "Al", "Al", "Al", "Co", "Co", "Co", "Co", "Co", "Co", "Al", "Al", "Al", "Al", "Al", "Al", "Co", "Co", "Co", "Co", "Co", "Co", "Al", "Al", "Al", "Al", "Al", "Al", "Co", "Co", "Co", "Co", "Co", "Co", "Al", "Al", "Al", "Al", "Al", "Al", "Co", "Co", "Co", "Co", "Co", "Co"], "positions_angstrom": [[-11.519, 1.662, 5.5], [-12.959, 4.156, 5.5], [-8.639, 1.662, 5.5], [-10.079, 4.156, 5.5], [-5.759, 1.662, 5.5], [-7.199, 4.156, 5.5], [-2.879, 1.662, 5.5], [-4.319, 4.156, 5.5], [-14.399, 1.662, 5.5], [-1.439, 4.156, 5.5], [-10.08, 0.832, 7.651], [-11.52, 3.326, 7.651], [-7.2, 0.832, 7.651], [-8.64, 3.326, 7.651], [-4.32, 0.832, 7.651], [-5.76, 3.326, 7.651], [-1.44, 0.832, 7.651], [-2.88, 3.326, 7.651], [-12.96, 0.832, 7.651], [-0.0, 3.326, 7.651], [-11.52, 4.988, 8.779], [-12.96, 2.494, 8.779], [-8.64, 4.988, 8.779], [-10.08, 2.494, 8.779], [-5.76, 4.988, 8.779], [-7.2, 2.494, 8.779], [-2.88, 4.988, 8.779], [-4.32, 2.494, 8.779], [-0.0, 4.988, 8.779], [-1.44, 2.494, 8.779], [-11.52, 1.663, 9.905], [-12.96, 4.157, 9.905], [-8.64, 1.663, 9.905], [-10.08, 4.157, 9.905], [-5.76, 1.663, 9.905], [-7.2, 4.157, 9.905], [-2.88, 1.663, 9.905], [-4.32, 4.157, 9.905], [0.0, 1.663, 9.905], [-1.44, 4.157, 9.905], [-10.068, 0.821, 12.066], [-11.501, 3.318, 12.051], [-7.198, 0.828, 12.064], [-8.626, 3.317, 12.068], [-4.323, 0.829, 12.054], [-5.761, 3.327, 12.063], [-1.441, 0.834, 12.043], [-2.89, 3.323, 12.047], [-12.944, 0.83, 12.044], [0.005, 3.327, 12.037], [-11.509, 1.651, 14.22], [-12.932, 4.146, 14.188], [-8.627, 1.646, 14.236], [-10.052, 4.129, 14.23], [-5.754, 1.662, 14.23], [-7.193, 4.169, 14.246], [-2.878, 1.666, 14.202], [-4.309, 4.164, 14.215], [0.02, 1.664, 14.177], [-1.456, 4.139, 14.175], [-11.523, 4.953, 15.304], [-12.977, 2.498, 15.335], [-8.635, 4.961, 15.397], [-10.069, 2.458, 15.383], [-5.752, 5.025, 15.375], [-7.163, 2.509, 15.338], [-2.863, 4.977, 15.345], [-4.302, 2.497, 15.327], [0.035, 4.996, 15.247], [-1.441, 2.47, 15.321], [-10.147, 0.753, 16.45], [-11.526, 3.273, 16.456], [-7.232, 0.882, 16.518], [-8.607, 3.26, 16.522], [-4.275, 0.872, 16.473], [-5.688, 3.367, 16.44], [-1.359, 0.769, 16.366], [-2.868, 3.307, 16.514], [-12.938, 0.83, 16.481], [-0.055, 3.401, 16.35], [-11.588, 4.63, 18.672], [-23.496, 6.296, 18.691], [-13.886, 2.793, 18.712], [-18.765, 4.43, 18.667], [-16.504, 6.3, 18.688], [-21.228, 2.809, 18.697], [-14.061, 5.31, 18.586], [-11.52, 7.067, 18.591], [-16.237, 3.812, 18.575], [-21.121, 5.259, 18.627], [-18.88, 6.971, 18.613], [-23.648, 3.824, 18.621], [-12.77, 6.195, 20.608], [-10.384, 2.899, 20.616], [-15.17, 4.547, 20.642], [-19.973, 6.175, 20.623], [-17.579, 2.887, 20.598], [-22.379, 4.539, 20.614], [-12.766, 3.71, 20.632], [-10.376, 5.402, 20.65], [-15.18, 7.037, 20.626], [-19.976, 3.679, 20.657], [-17.581, 5.369, 20.626], [-22.375, 7.036, 20.654], [-11.573, 4.54, 22.585], [-23.573, 6.202, 22.585], [-13.973, 2.877, 22.585], [-18.773, 4.54, 22.585], [-16.373, 6.202, 22.585], [-21.173, 2.877, 22.585], [-13.973, 5.371, 22.585], [-11.573, 7.034, 22.585], [-16.373, 3.708, 22.585], [-21.173, 5.371, 22.585], [-18.773, 7.034, 22.585], [-23.573, 3.708, 22.585], [-12.773, 6.202, 24.577], [-10.373, 2.877, 24.577], [-15.173, 4.54, 24.577], [-19.973, 6.202, 24.577], [-17.573, 2.877, 24.577], [-22.373, 4.54, 24.577], [-12.773, 3.708, 24.577], [-10.373, 5.371, 24.577], [-15.173, 7.034, 24.577], [-19.973, 3.708, 24.577], [-17.573, 5.371, 24.577], [-22.373, 7.034, 24.577]]}, "run_times": ["search of a film's placings with PET-MAD (128 atoms): 94 s on 16 vCPUs (AMD EPYC).", "r²SCAN+rVV10 relaxation of a slab, 5 runs (48 to 128 atoms): 24 to 341 s each on 16 vCPUs (AMD EPYC, Intel Xeon)."]}